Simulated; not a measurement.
{"formula": "Y2Ni3PtSi4", "space_group": "P-4m2", "property": "electric field gradients and quadrupole couplings", "method": {"name": "r²SCAN", "program": "our DFT code", "known_error": "These runs use our DFT code's usual PAW data, as the ground state did."}, "notes": ["The gradients are for atoms at rest. Vzz is the tensor's principal value of largest size. A coupling is the size of eQVzz/h, for the isotope's tabulated quadrupole moment Q (Stone, IAEA, INDC(NDS)-0833, 2021). A site's number counts its element's sites in the structure's order.", "Spin–orbit coupling is left out, which can move the gradients at and beside Pt. In our tests it moved some heavy elements' by next to nothing, and Bi's in Bi₂Se₃ by over half.", "We haven't compared a gradient at Pt with measurement, so the known error doesn't cover it.", "The gradients are those of the magnetic state, whose order, uneven filling of the orbitals or slight distortion can give a site a gradient or an asymmetry that the structure's symmetry forbids. Where it makes a site's atoms differ, the largest is given. An NQR line leaves out the hyperfine field of that order, which would split it."], "caution": "Some of these results are doubtful; see the notes after them.", "structure": {"cell": {"a": 3.962, "c": 9.666}, "sites": [["Y", "2g", 0, 0.5, 0.259], ["Ni", "1a", 0, 0, 0], ["Ni", "2g", 0, 0.5, 0.6213], ["Pt", "1b", 0.5, 0.5, 0], ["Si", "1c", 0.5, 0.5, 0.5], ["Si", "1d", 0, 0, 0.5], ["Si", "2g", 0, 0.5, 0.8572]], "relaxed_in": "r²SCAN", "starting_structure": "a calculated one from the Alexandria database"}, "values": {"sites": {"Y": {"Vzz_1e21_V_per_m2": 2.49, "asymmetry": 0.11}, "Ni1": {"Vzz_1e21_V_per_m2": -4.12, "asymmetry": 0.0, "isotope": "61Ni", "quadrupole_coupling_size_MHz": 16.2, "highest_NQR_line_MHz": 8.08}, "Ni2": {"Vzz_1e21_V_per_m2": 0.29, "asymmetry": 0.97, "isotope": "61Ni", "quadrupole_coupling_size_MHz": 1.13, "highest_NQR_line_MHz": 0.648}, "Pt": {"Vzz_1e21_V_per_m2": -11.3, "asymmetry": 0.0, "Vzz_axis": "along c"}, "Si1": {"Vzz_1e21_V_per_m2": -3.19, "asymmetry": 0.0}, "Si2": {"Vzz_1e21_V_per_m2": -3.2, "asymmetry": 0.0}, "Si3": {"Vzz_1e21_V_per_m2": -0.84, "asymmetry": 0.71}}}, "ground_state": {"method": "r²SCAN", "program": "our DFT code", "energy_above_hull_meV_per_atom": 0, "magnetic_order": "ferromagnetic", "kind_of_order_is_decided_in_this_method": false}, "notes_on_the_results": {"notes": ["By Löwdin's projections in our DFT code, Pt's d orbitals hold 8.94 electrons, and dxy + dx²−y² − (dxz + dyz)/2 − dz² is −0.02, with z along the axis of Vzz. These counts move charge from anions to cations, so they compare only between sites with like neighbours, and to about 0.03 electron. A positive imbalance makes Vzz more positive, but uneven p orbitals, which aren't counted, often outweigh it.", "The gradient at Pt is what is left of large parts that cancel.", "The gradient at Ni1 and Ni2 is less sure than the known error says. In our repeats of gradients over 0.3 × 10²¹ V/m² that passed our other checks, our DFT code's and VASP's sizes differed by over a quarter at 17 of 48 sites of Ni, against 4% of the sites of most other elements.", "At Y, Ni1, Ni2, Si1, Si2 and Si3, a coarser mesh of k-points may change the gradient by up to a quarter, or by 0.04 × 10²¹ V/m² where it is small.", "Where the asymmetry is near 1, Vzz's sign and axis say little.", "The remaining notes are on the crystal's structure and ground state.", "The magnetic order is undecided, since the lowest states are too close to rank with confidence. DFT often gives a metal weak moments that the real one lacks, so this one's may not be real."]}, "run_times": {"this_property": ["Our DFT code, r²SCAN single point with electric field gradients (10 atoms, 2,700 k-points, spin-polarised): 76 s on 16 vCPUs (Intel Xeon).", "Our DFT code, r²SCAN single point with electric field gradients on a coarser k-mesh as a check (10 atoms, 1,280 k-points, spin-polarised): 2.3 min on 4 vCPUs (Intel Xeon).", "Our DFT code, r²SCAN single point (10 atoms, 648 k-points, spin-polarised): 46 s on 16 vCPUs (AMD EPYC).", "Together these used 42 vCPU-minutes."]}}